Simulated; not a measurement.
{"formula": "CoFe2Br8", "space_group": "C2/m", "property": "electric field gradients and quadrupole couplings", "method": {"name": "r²SCAN+U+rVV10 (U = 2.3 eV on Co and 2.5 eV on Fe)", "program": "dft", "known_error": "In our tests on 74 crystals, none a known magnet or with a U, 83 quadrupole couplings lay typically 10% from the measured ones, but small ones can be far off, and in four salts with nearly degenerate d orbitals Fe's Mössbauer splittings were mostly 1.6 to 3 times too large."}, "notes": ["The gradients are for atoms at rest. Vzz is the tensor's principal value of largest size. A coupling is the size of eQVzz/h, for the isotope's tabulated quadrupole moment Q (Stone, IAEA, INDC(NDS)-0833, 2021). A site's number counts its element's sites in the structure's order.", "The gradients are those of the magnetic state, whose order, uneven filling of the orbitals or slight distortion can give a site a gradient or an asymmetry that the structure's symmetry forbids. Where it makes a site's atoms differ, the largest is given. An NQR line leaves out the hyperfine field of that order, which would split it.", "The remaining notes are on the crystal's structure and ground state.", "In our tests on five chlorides and bromides, the gap in r²SCAN with a U was up to 1.5 eV too narrow.", "r²SCAN+U+rVV10 can choose the wrong magnetic order, or give one to a crystal that really has none."], "caution": "Some of these results are doubtful; see the notes after them.", "values": {"sites": {"Co": {"Vzz_1e21_V_per_m2": -7.91, "asymmetry": 0.84, "isotope": "59Co", "quadrupole_coupling_size_MHz": 80.3, "highest_NQR_line_MHz": 15.9}, "Fe": {"Vzz_1e21_V_per_m2": -4.03, "asymmetry": 0.72}, "Br1": {"Vzz_1e21_V_per_m2": 24.0, "asymmetry": 0.49, "Vzz_axis": "at 19° to its shortest bond (to Fe)", "isotope": "79Br", "quadrupole_coupling_size_MHz": 179, "highest_NQR_line_MHz": 93.1}, "Br2": {"Vzz_1e21_V_per_m2": 21.4, "asymmetry": 0.07, "Vzz_axis": "towards a neighbouring Fe", "isotope": "79Br", "quadrupole_coupling_size_MHz": 160, "highest_NQR_line_MHz": 80.1}, "Br3": {"Vzz_1e21_V_per_m2": -21.4, "asymmetry": 0.48, "Vzz_axis": "at 90° to its shortest bond (to Fe)", "isotope": "79Br", "quadrupole_coupling_size_MHz": 160, "highest_NQR_line_MHz": 83.0}}}, "structure": {"cell": {"a": 13.23, "b": 7.845, "c": 6.278, "beta": 87.6}, "sites": [["Co", "2a", 0, 0, 0], ["Fe", "4i", 0.1728, 0, 0.3805], ["Br", "4i", 0.168, 0, 0.7578], ["Br", "4i", 0.3402, 0, 0.2697], ["Br", "8j", 0.0814, 0.2313, 0.2336]], "relaxed_in": "r²SCAN+U+rVV10 (U = 2.3 eV on Co and 2.5 eV on Fe)", "starting_structure": "a calculated one from the Open Quantum Materials Database"}, "ground_state": {"method": "r²SCAN+U+rVV10", "program": "dft", "energy_above_hull_meV_per_atom": 52, "magnetic_order": "antiferromagnetic"}, "notes_on_the_results": {"notes": ["By Löwdin's projections, Br1's p orbital along the axis of Vzz holds 1.71 electrons, and the two across it 1.89 each on average; Br2's p orbital along the axis of Vzz holds 1.69 electrons, and the two across it 1.88 each on average; Br3's p orbital along the axis of Vzz holds 1.92 electrons, and the two across it 1.77 each on average. These counts move charge from anions to cations, so they compare only between sites with like neighbours, and to about 0.03 electron. In our tests an imbalance of under 0.2 electron followed the gradient poorly.", "Where the asymmetry is near 1, Vzz's sign and axis say little.", "The remaining notes are on the crystal's structure and ground state.", "The crystal's relaxation moved far from the starting structure.", "The electrons with a U may settle in several states, and this is the lowest that a search found in this cell."]}, "run_times": {"this_property": ["r²SCAN+U+rVV10 single point with electric field gradients (22 atoms, 60 k-points, spin-polarised): 70 s on 16 vCPUs (Intel Xeon).", "r²SCAN+U+rVV10 single point (22 atoms, 60 k-points, spin-polarised): 56 s on 16 vCPUs (Intel Xeon).", "Together these used 34 vCPU-minutes."]}}